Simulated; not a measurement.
{"formula": "CaIr4P3", "space_group": "P4/mmm", "property": "plasma frequency and Fermi velocity", "method": {"name": "r²SCAN", "program": "The DFT code and BoltzTraP2 26.3.1", "known_error": "In our tests on 28 metals, its plasma frequencies missed the measured ones by 13% in the median and were mostly too high, most of all in the magnets Fe and FeSn, at 1.7 and 2.6 times the measured."}, "notes": ["BoltzTraP2 interpolated the bands from 168 irreducible k-points. The sums over the Fermi surface are at 300 K, without spin–orbit coupling. The plasma frequency is Drude's, unscreened. All electrons are taken to have one mean free path λ, which isn't calculated. Correlations that make electrons heavier are left out."], "values": {"plasma_frequency_eV": 3.81, "rms_fermi_velocity_1e5_m_per_s": 6.39, "resistivity_times_mean_free_path_1e-16_ohm_m2": 22.7, "lowest_plasma_frequency_eV": 3.35, "highest_plasma_frequency_eV": 4.02, "resistivity_times_mean_free_path_along_best_axis_1e-16_ohm_m2": 20.2, "resistivity_times_mean_free_path_along_worst_axis_1e-16_ohm_m2": 30.3}, "structure": {"cell": {"a": 3.986, "c": 7.674}, "sites": [["Ca", "1a", 0, 0, 0], ["Ir", "4i", 0, 0.5, 0.3141], ["P", "1b", 0, 0, 0.5], ["P", "2h", 0.5, 0.5, 0.1574]], "relaxed_in": "r²SCAN", "starting_structure": "a calculated one from the Alexandria database"}, "ground_state": {"method": "r²SCAN", "program": "dft", "energy_above_hull_meV_per_atom": 68, "magnetic_order": "none"}, "notes_on_the_results": {"notes": ["The plasma frequency is 4.02 eV in the ab plane and 3.35 along c, with a root mean square of 3.81. On their own k-mesh, these sums have 0.21 states per eV and atom at the Fermi level.", "The resistivity times λ is 20.2 × 10⁻¹⁶ Ω m² in the ab plane and 30.3 along c, with a harmonic mean of 22.7."]}, "run_times": {"this_property": ["r²SCAN single point with band energies, 2 runs (8 atoms, 384 k-points): 14 s (bands at 168 k-points) and 15 s (bands at 72 k-points) on 4 vCPUs (AMD EPYC).", "r²SCAN single point with band energies (8 atoms, 384 k-points, bands at 320 k-points): 10 s on 16 vCPUs (AMD EPYC).", "BoltzTraP2, band interpolation and Boltzmann transport, 2 runs (8 atoms, 4 bands): 7 s (168 irreducible k-points) and 8 s (72 irreducible k-points) on 4 vCPUs (AMD EPYC).", "Together these used 5.6 vCPU-minutes."]}}